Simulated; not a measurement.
{"formula": "AgV2(PO4)(P2O7)", "space_group": "C2/c", "property": "band gap", "method": {"name": "HSE06, without phonons or spin–orbit coupling", "program": "dft", "known_error": "In our tests on seven magnetic oxides of Ti or V, HSE06's gap was 0.9 to 2.2 eV wider than the measured one."}, "notes": ["Excitations within a partly filled d shell can absorb light far below this gap.", "Coordinates of k are in the reciprocal axes of the conventional cell.", "The remaining notes are on the crystal's structure and ground state.", "r²SCAN+U can choose the wrong magnetic order, or give one to a crystal that really has none."], "structure": {"cell": {"a": 11.586, "b": 8.568, "c": 8.765, "beta": 114.37}, "sites": [["Ag", "4c", 0.25, 0.25, 0], ["V", "8f", 0.1249, 0.2389, 0.5406], ["P", "4e", 0, 0.9581, 0.25], ["P", "8f", 0.1121, 0.438, 0.215], ["O", "4e", 0, 0.5155, 0.25], ["O", "8f", 0.0552, 0.3311, 0.0648], ["O", "8f", 0.0702, 0.0551, 0.4064], ["O", "8f", 0.1004, 0.1477, 0.7283], ["O", "8f", 0.1876, 0.4276, 0.6927], ["O", "8f", 0.1878, 0.344, 0.3762]], "relaxed_in": "r²SCAN+U (U = 1 eV on V)", "starting_structure": "a calculated one from the Alexandria database"}, "values": {"band_gap_eV": 2.89, "gap_type": "direct", "valence_top_at": "zone-boundary point k = (1, 0, 0)", "conduction_bottom_at": "zone-boundary point k = (1, 0, 0)", "least_direct_gap_eV": 2.89, "sizes_of_the_largest_moments_within_atomic_spheres_μB": {"V": 1.51}}, "ground_state": {"method": "r²SCAN+U", "program": "dft", "energy_above_hull_meV_per_atom": 7, "band_gap_eV": 1.35, "magnetic_order": "ferromagnetic"}, "notes_on_the_results": {"notes": ["Both edges belong to the majority spin."]}, "run_times": {"this_property": ["HSE06 single point with band energies (34 atoms, 18 k-points, bands at 4 k-points, spin-polarised): 1.9 min on 16 vCPUs (AMD EPYC)."]}}